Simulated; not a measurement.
{"title": "Electromigration: the electrons' wind on dissolved Cr as it jumps into a vacancy of Au", "method": "Plane-wave PAW DFT, at 570 eV with a Fermi–Dirac smearing of 0.1 eV and no spin–orbit coupling, in a cell of 64 sites at the cold lattice. r²SCAN relaxed this named jump's ends, from shaken starts, and its path, by a nudged elastic band of five images, and searched its start and top for lower electronic states. Other routes through the crystal weren't searched here. On a spline through that band, and with no further relaxation, 19 images (half of them by symmetry) gave self-consistent Hamiltonians on 4×4×4 k-points, which the program projected on s, p and d orbitals on 2×2×2. The highest energy is that of a parabola through the top three. The wind is from our own script, and not from that program. It sets each Hamiltonian into the infinite crystal, solves for the scattered waves at the Fermi level (broadened by 0.06 eV) to all orders, fills them as a current would with one relaxation time for all, in both spins, and sums their work on the atom and its yielding neighbours. Between images it interpolates the Hamiltonians by a cubic, and takes more points of that wherever the force peaks. PBEsol and RPBE take the same path, scaled to each one's own volume of the crystal, and start from the same spin state. This is a jump in the bulk, whereas atoms in a thin line mostly move along its boundaries and faces.", "our tests": "From cells of 64 sites to ones of 108 or 125, r²SCAN's K changed by 1 to 11% for the own atoms of Al, Cu and Mo, by 9 µΩ·cm (over half of a value near zero) for Rh's, and by 40% for Ni in NiAl. From about 100 sites to twice as many, it changed by 7% for that jump and by 4% for one of Al in CuAl2. Twice as many images changed it by 2% or less for Mn in Cu and Nb in Al3Nb, by 3 and 12 µΩ·cm (17% and nearly all, of values near zero) for Ir in IrAl and Rh in RhSi, and by 6 to 48% for Co in Cu, Rh, Ir, W and Co2Si, whose electronic state seems to switch on the way. A band of 11 images changed it by at most 5% in five crooked jumps, and twice the broadening raised Mo's by 11%. On unrelaxed jumps in PBEsol, a rough second route through the program's own linear response gave the force at the top within about 15% in Cu and Al and 35% in Mo. The single relaxation time is untested, and matters most where electrons and holes nearly cancel.", "lab check": "This method missed its lab check. Against 14 firmly measured effective charges times resistivities, nearly all in noble or simple metals, the main method had the wrong sign in 1 (sodium, whose cold cell distorted), and erred by a factor of 1.7 on average, with a wrong sign counted as tenfold. Against 14 less certain ones it had the wrong sign in 4, and the factor was 3.3. In transition metals its sign was wrong in 3 of 4. Most measurements include the direct force, and laboratories differ severalfold. We found none for Ru, Mo, Rh, Ir, W or a compound.", "host": {"formula": "Au", "structure": "fcc", "space group": "Fm-3m (225)", "a, b and c in r²SCAN, Å": [4.124, 4.124, 4.124]}, "jump": {"sites": "from the Au site to another", "length, Å": 2.92, "in units of a, b and c": [0.0, 0.5, 0.5]}, "result": {"about": "K is the current's work over the whole jump, divided by the jump's length, the charge e and the current density. It's negative where the atom is pushed along the electrons' flow, towards the anode, and K over the metal's resistivity is the wind's part of this jump's effective charge Z*. The field's direct force isn't in it. An element's measured Z* combines all the jumps that carry it through the crystal, and a solute's also has the flow of vacancies around it.", "the wind's coefficient K, in µΩ·cm, for a current along the jump": {"r²SCAN": -65, "PBEsol": -83, "RPBE": -77}, "K with the Fermi level 0.05 eV lower and higher, in r²SCAN": [-69, -62], "direction": "As calculated, with the current along the jump, the wind pushes it along the electrons' flow in each method, and their range is 24% of their mean.", "the size of its mean force at 10 MA/cm², in r²SCAN, eV/µm": 0.065, "the highest energy over the start, with no current, eV": {"r²SCAN": 0.69, "PBEsol": 0.86, "RPBE": 0.67}, "rates": {"about": "The common logarithm of (kT/h) exp(−E/kT), per second, for this jump once the vacancy is there, with the highest energy as E. The prefactor is assumed, so it may be a power of ten or two off. In our tests, larger cells changed such barriers by up to 7%, or by up to about 2.5 powers of ten at 105 °C.", "105 °C": {"r²SCAN": 3.7, "PBEsol": 1.4, "RPBE": 4.0}, "400 °C": {"r²SCAN": 8.0, "PBEsol": 6.7, "RPBE": 8.1}}}, "along the path, in r²SCAN": {"the atom's progress along the jump at each image, Å": [0.03, 0.14, 0.26, 0.4, 0.56, 0.74, 0.92, 1.1, 1.28, 1.46, 1.64, 1.82, 2.0, 2.18, 2.36, 2.52, 2.65, 2.77, 2.88], "energy at each image, eV": [0.0, 0.02, 0.07, 0.16, 0.28, 0.4, 0.52, 0.62, 0.67, 0.69, 0.67, 0.62, 0.52, 0.4, 0.28, 0.16, 0.07, 0.02, 0.0], "K in each stretch between images, µΩ·cm": [-57, -54, -52, -52, -59, -69, -78, -83, -85, -84, -83, -78, -69, -59, -52, -52, -54, -57], "its nearest atoms in r²SCAN, Å": {"at the start": ["4 Au at 2.83", "2 Au at 2.87", "4 Au at 2.90", "1 Au at 2.91"], "at the top": ["4 Au at 2.66", "2 Au at 3.05", "2 Au at 3.06"]}, "its moment at each image, μB": [3.9, 3.9, 3.9, 3.9, 4.0, 4.0, 4.0, 4.0, 4.0, 4.0, 4.0, 4.0, 4.0, 4.0, 4.0, 3.9, 3.9, 3.9, 3.9], "the whole defect's resistivity, µΩ·cm per at.%": {"by our script, with Ziman's formula, along the jump": {"at the start": 3.01, "at the middle image": 3.52}, "at the start, as a mean over directions": {"by that formula": 3.79, "by the program's own solver, in r²SCAN": 3.69}}}, "series": ["The electrons' wind on dissolved Cr in conductors for wiring", "The electrons' wind on atoms that jump 2.92 Å into a vacancy of Au"], "structures, in r²SCAN": {"crystal": {"primitive vectors, Å": [[0.0, 2.0622, 2.0622], [2.0622, 0.0, 2.0622], [2.0622, 2.0622, 0.0]], "atoms, Å": ["Au 0 0 0"], "supercell, in primitive vectors": [[4, 0, 0], [0, 4, 0], [0, 0, 4]]}, "the jump's two sites, Å": [[0.0, 0.0, 0.0], [0.0, 2.0622, 2.0622]], "the atom and its nearest at the start, from its first site": ["Cr -0.003 0.025 0.024", "Au -1.988 0.054 2.039", "Au 1.99 2.037 0.052", "Au -1.993 2.04 0.05", "Au 1.991 0.051 2.039", "Au 0 -2.015 2.04", "Au -0.001 2.04 -2.017", "Au -2.041 -2.032 0.007", "Au 2.039 0.007 -2.029", "Au 2.04 -2.029 0.007", "Au -2.042 0.008 -2.033", "Au 0 -2.036 -2.036", "Au 0.001 4.077 0.052", "Au 0.001 0.052 4.079", "Au -4.119 0.005 0.003", "Au 4.118 0.007 0.008", "Au -0.003 -4.127 0.002", "Au 0.001 0.002 -4.127"], "the atom and its nearest at the top, from its first site": ["Cr 0 1.031 1.031", "Au -2.223 -0.003 2.066", "Au 2.223 2.065 -0.004", "Au 2.221 -0.006 2.068", "Au -2.221 2.068 -0.006", "Au -0.003 -1.88 1.956", "Au 0.003 3.942 0.106", "Au 0.002 1.957 -1.885", "Au -0.002 0.105 3.947", "Au -2.047 2.054 4.051", "Au -2.044 4.052 2.053", "Au 2.047 0.008 -1.988", "Au 2.044 -1.99 0.009", "Au -2.046 -1.989 0.008", "Au 2.046 4.051 2.054", "Au -2.045 0.011 -1.993", "Au 2.045 2.051 4.055", "Au 0 4.053 4.054", "Au 0 -1.991 -1.992"]}, "run_times": ["r²SCAN relaxation of the perfect crystal (1 atoms): 6 s on 8 vCPUs (AMD EPYC).", "r²SCAN relaxations and nudged elastic band in the DFT code (63 atoms): 6,137 s on 16 vCPUs (Intel Xeon Platinum 8488C).", "r²SCAN single points along a jump, with their models in local orbitals, in the DFT code (63 atoms): 4,812 s on 16 vCPUs (Intel Xeon Platinum 8488C).", "PBEsol stresses of the perfect crystal, for its volume, in the DFT code (1 atoms): 8 s on 8 vCPUs (AMD EPYC).", "PBEsol single points along a jump, with their models in local orbitals, in the DFT code (63 atoms): 3,831 s on 16 vCPUs (AMD EPYC 9755).", "RPBE stresses of the perfect crystal, for its volume, in the DFT code (1 atoms): 7 s on 8 vCPUs (AMD EPYC).", "RPBE single points along a jump, with their models in local orbitals, in the DFT code (63 atoms): 6,455 s on 16 vCPUs (Intel Xeon Platinum 8259CL).", "r²SCAN residual resistivity in the DFT code (63 atoms): 632 s on 16 vCPUs (Intel Xeon Platinum 8259CL)."]}